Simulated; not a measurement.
{"material": "amorphous Y₀.₇Ge₀.₃O₁.₆₅ on GaN", "family": "amorphous insulators on GaN and silicon carbide", "design": {"channel": "GaN", "host": "Y", "guest": "Ge", "share": 0.3, "nitrogen": 0}, "what": "one periodic stack of amorphous Y₀.₇Ge₀.₃O₁.₆₅ and GaN(0001), with two interfaces", "formula": "Ga120Y28Ge12H18N120O75", "method": "Quenched from the melt with the learned potential PET-MAD, and partly relaxed in r²SCAN with the channel's inner planes held. The barriers use this stack's line-up, HSE06 edges for the channel, and dielectric-dependent PBE0 edges for the vibrating glass. The channel is two mirrored halves, whose backs are capped with hydrogen and face each other across a gap.", "check_against_measurements": {"summary": "Barriers for holes were compared with 18 photoemission values from three groups, mostly of simple oxides on GaN. A change of insulator within one group's values was 0.63 eV off, against 1.03 eV for predicting no change, but among the metal oxides alone it was hardly better than predicting no change. Barriers for electrons failed the same check (1.6 eV off, no better than no change), and oxynitrides, the interface's own dipole and the other properties are unchecked.", "properties": {"barrier for holes": {"bar": "missed, with an error in a change of 0.63 eV, where 0.5 was allowed and predicting no change gives 1.03", "least_change_taken_as_resolved": "0.65 eV"}}, "failed": {"barrier for electrons": "an error in a change of 1.63 eV, against a bar of 0.50 and 1.60 for predicting no change"}}, "known_limit": "Against 12 measured cases on GaN and SiC, ten of this method's conduction edges were within about 0.8 eV, as often high as low. MgO's was about 3 eV too low, and that of an oxide of Al and Ti 1.5 eV too high. So a change in the barrier for electrons between insulators was no better than predicting none.", "caveats": ["By our own rule, a cell is partly crystallised if its cations' strongest Bragg peak is over half a perfect crystal's. Glassy ones have 0.15 to 0.4 of it, and some lie between.", "The hybrid's gaps of these glasses can miss those of real films by about 2 eV either way. Silica's is 9.9 eV against a measured 8.9 (Afanas'ev and Stesmans, 2000), and MgO's barriers on GaN are 2.3 eV for holes and 0.1 for electrons, against a measured 1.2 and 2.8 (Supardan and colleagues, 2019)."], "quench_ps": 13.8, "partly_crystallised": false, "strongest_bragg_peak_of_the_cations": 0.248, "barriers_ev": {"electrons": 1.215, "holes": 1.519}, "r2scan_gap_at_one_k_point_ev": 2.405, "largest_force_left_ev_angstrom": 0.094, "structure_from_learned_potential": {"lattice_angstrom": [[9.567, 5.524, 0.0], [-9.567, 5.524, 0.0], [0.0, 0.0, 46.922]], "sites_fractional": [["Ga", 0.0101, 0.4969, 0.5984], ["Ga", 0.1644, 0.835, 0.6007], ["Ga", 0.9983, 0.9985, 0.5968], ["Ga", 0.1615, 0.321, 0.6004], ["Ga", 0.3314, 0.6669, 0.5959], ["Ga", 0.3421, 0.1701, 0.5967], ["Ga", 0.4946, 0.4975, 0.5979], ["Ga", 0.6659, 0.8316, 0.5965], ["Ga", 0.5015, 0.0031, 0.5953], ["Ga", 0.6779, 0.3358, 0.5994], ["Ga", 0.8371, 0.6677, 0.5999], ["Ga", 0.8335, 0.1614, 0.5972], ["N", 0.1674, 0.6724, 0.5847], ["N", 0.3308, 0.9965, 0.5844], ["N", 0.1704, 0.1633, 0.5841], ["N", 0.3254, 0.4952, 0.5846], ["N", 0.5004, 0.8334, 0.5834], ["N", 0.5095, 0.3376, 0.5846], ["N", 0.6683, 0.6644, 0.5855], ["N", 0.8311, 0.9948, 0.5831], ["N", 0.669, 0.1676, 0.5836], ["N", 0.842, 0.5036, 0.5859], ["N", 0.9997, 0.8311, 0.5848], ["N", 0.0011, 0.3262, 0.5836], ["Ga", 0.1661, 0.6679, 0.5429], ["Ga", 0.3317, 0.9986, 0.5426], ["Ga", 0.1671, 0.167, 0.5427], ["Ga", 0.3313, 0.4983, 0.5429], ["Ga", 0.5002, 0.8333, 0.542], ["Ga", 0.502, 0.3341, 0.5429], ["Ga", 0.6675, 0.6662, 0.5431], ["Ga", 0.8332, 0.9997, 0.5421], ["Ga", 0.6677, 0.1676, 0.5423], ["Ga", 0.8346, 0.5007, 0.5436], ["Ga", 0.0001, 0.8326, 0.5431], ["Ga", 0.0008, 0.3324, 0.5427], ["N", 0.0, 0.5, 0.529], ["N", 0.1667, 0.8333, 0.529], ["N", 0.0, 0.0, 0.529], ["N", 0.1667, 0.3333, 0.529], ["N", 0.3333, 0.6667, 0.529], ["N", 0.3333, 0.1667, 0.529], ["N", 0.5, 0.5, 0.529], ["N", 0.6667, 0.8333, 0.529], ["N", 0.5, 0.0, 0.529], ["N", 0.6667, 0.3333, 0.529], ["N", 0.8333, 0.6667, 0.529], ["N", 0.8333, 0.1667, 0.529], ["Ga", 0.0, 0.5, 0.4873], ["Ga", 0.1667, 0.8333, 0.4873], ["Ga", 0.0, 0.0, 0.4873], ["Ga", 0.1667, 0.3333, 0.4873], ["Ga", 0.3333, 0.6667, 0.4873], ["Ga", 0.3333, 0.1667, 0.4873], ["Ga", 0.5, 0.5, 0.4873], ["Ga", 0.6667, 0.8333, 0.4873], ["Ga", 0.5, 0.0, 0.4873], ["Ga", 0.6667, 0.3333, 0.4873], ["Ga", 0.8333, 0.6667, 0.4873], ["Ga", 0.8333, 0.1667, 0.4873], ["N", 0.1667, 0.6667, 0.4736], ["N", 0.3333, 1.0, 0.4736], ["N", 0.1667, 0.1667, 0.4736], ["N", 0.3333, 0.5, 0.4736], ["N", 0.5, 0.8333, 0.4736], ["N", 0.5, 0.3333, 0.4736], ["N", 0.6667, 0.6667, 0.4736], ["N", 0.8333, 1.0, 0.4736], ["N", 0.6667, 0.1667, 0.4736], ["N", 0.8333, 0.5, 0.4736], ["N", 0.0, 0.8333, 0.4736], ["N", 1.0, 0.3333, 0.4736], ["Ga", 0.1667, 0.6667, 0.4319], ["Ga", 0.3333, 1.0, 0.4319], ["Ga", 0.1667, 0.1667, 0.4319], ["Ga", 0.3333, 0.5, 0.4319], ["Ga", 0.5, 0.8333, 0.4319], ["Ga", 0.5, 0.3333, 0.4319], ["Ga", 0.6667, 0.6667, 0.4319], ["Ga", 0.8333, 1.0, 0.4319], ["Ga", 0.6667, 0.1667, 0.4319], ["Ga", 0.8333, 0.5, 0.4319], ["Ga", 0.0, 0.8333, 0.4319], ["Ga", 1.0, 0.3333, 0.4319], ["N", 0.0, 0.5, 0.4183], ["N", 0.1667, 0.8333, 0.4183], ["N", 0.0, 0.0, 0.4183], ["N", 0.1667, 0.3333, 0.4183], ["N", 0.3333, 0.6667, 0.4183], ["N", 0.3333, 0.1667, 0.4183], ["N", 0.5, 0.5, 0.4183], ["N", 0.6667, 0.8333, 0.4183], ["N", 0.5, 0.0, 0.4183], ["N", 0.6667, 0.3333, 0.4183], ["N", 0.8333, 0.6667, 0.4183], ["N", 0.8333, 0.1667, 0.4183], ["Ga", 0.0, 0.5, 0.3766], ["Ga", 0.1667, 0.8333, 0.3766], ["Ga", 0.0, 0.0, 0.3766], ["Ga", 0.1667, 0.3333, 0.3766], ["Ga", 0.3333, 0.6667, 0.3766], ["Ga", 0.3333, 0.1667, 0.3766], ["Ga", 0.5, 0.5, 0.3766], ["Ga", 0.6667, 0.8333, 0.3766], ["Ga", 0.5, 0.0, 0.3766], ["Ga", 0.6667, 0.3333, 0.3766], ["Ga", 0.8333, 0.6667, 0.3766], ["Ga", 0.8333, 0.1667, 0.3766], ["N", 0.1667, 0.6667, 0.3629], ["N", 0.3333, 1.0, 0.3629], ["N", 0.1667, 0.1667, 0.3629], ["N", 0.3333, 0.5, 0.3629], ["N", 0.5, 0.8333, 0.3629], ["N", 0.5, 0.3333, 0.3629], ["N", 0.6667, 0.6667, 0.3629], ["N", 0.8333, 1.0, 0.3629], ["N", 0.6667, 0.1667, 0.3629], ["N", 0.8333, 0.5, 0.3629], ["N", 0.0, 0.8333, 0.3629], ["N", 1.0, 0.3333, 0.3629], ["H", 0.3333, 1.0, 0.3412], ["H", 0.1667, 0.1667, 0.3412], ["H", 0.3333, 0.5, 0.3412], ["H", 0.5, 0.8333, 0.3412], ["H", 0.6667, 0.6667, 0.3412], ["H", 0.6667, 0.1667, 0.3412], ["H", 0.8333, 0.5, 0.3412], ["H", 0.0, 0.8333, 0.3412], ["H", 1.0, 0.3333, 0.3412], ["Ga", 0.0048, 0.5046, 0.9993], ["Ga", 0.1688, 0.8344, 0.0004], ["Ga", 0.9956, 0.9956, 0.9995], ["Ga", 0.1719, 0.3433, 0.0022], ["Ga", 0.3337, 0.6665, 0.0028], ["Ga", 0.3255, 0.1659, 0.9988], ["Ga", 0.5036, 0.4973, 0.0006], ["Ga", 0.6598, 0.8376, 0.9979], ["Ga", 0.4999, 0.0093, 0.9991], ["Ga", 0.6757, 0.3323, 0.0011], ["Ga", 0.8346, 0.6677, 0.0028], ["Ga", 0.8392, 0.1637, 0.997], ["N", 0.1668, 0.6684, 0.0146], ["N", 0.3305, 0.0033, 0.0137], ["N", 0.1599, 0.1669, 0.013], ["N", 0.3421, 0.5035, 0.0154], ["N", 0.4967, 0.8388, 0.0137], ["N", 0.5013, 0.3282, 0.0133], ["N", 0.6666, 0.6711, 0.0127], ["N", 0.8317, 0.9965, 0.0128], ["N", 0.6735, 0.164, 0.0136], ["N", 0.8381, 0.503, 0.0142], ["N", 0.0015, 0.8348, 0.0141], ["N", 0.9995, 0.3351, 0.0133], ["Ga", 0.1661, 0.6667, 0.0557], ["Ga", 0.3335, 0.0006, 0.055], ["Ga", 0.1658, 0.1662, 0.0551], ["Ga", 0.3349, 0.5005, 0.0563], ["Ga", 0.5003, 0.8349, 0.0551], ["Ga", 0.4999, 0.3319, 0.055], ["Ga", 0.6661, 0.6679, 0.055], ["Ga", 0.8329, 0.9998, 0.0546], ["Ga", 0.6678, 0.1654, 0.0549], ["Ga", 0.8343, 0.4999, 0.0557], ["Ga", 0.0009, 0.8343, 0.0556], ["Ga", 0.9987, 0.333, 0.0549], ["N", 0.0, 0.5, 0.069], ["N", 0.1667, 0.8333, 0.069], ["N", 0.0, 0.0, 0.069], ["N", 0.1667, 0.3333, 0.069], ["N", 0.3333, 0.6667, 0.069], ["N", 0.3333, 0.1667, 0.069], ["N", 0.5, 0.5, 0.069], ["N", 0.6667, 0.8333, 0.069], ["N", 0.5, 0.0, 0.069], ["N", 0.6667, 0.3333, 0.069], ["N", 0.8333, 0.6667, 0.069], ["N", 0.8333, 0.1667, 0.069], ["Ga", 0.0, 0.5, 0.1107], ["Ga", 0.1667, 0.8333, 0.1107], ["Ga", 0.0, 0.0, 0.1107], ["Ga", 0.1667, 0.3333, 0.1107], ["Ga", 0.3333, 0.6667, 0.1107], ["Ga", 0.3333, 0.1667, 0.1107], ["Ga", 0.5, 0.5, 0.1107], ["Ga", 0.6667, 0.8333, 0.1107], ["Ga", 0.5, 0.0, 0.1107], ["Ga", 0.6667, 0.3333, 0.1107], ["Ga", 0.8333, 0.6667, 0.1107], ["Ga", 0.8333, 0.1667, 0.1107], ["N", 0.1667, 0.6667, 0.1243], ["N", 0.3333, 1.0, 0.1243], ["N", 0.1667, 0.1667, 0.1243], ["N", 0.3333, 0.5, 0.1243], ["N", 0.5, 0.8333, 0.1243], ["N", 0.5, 0.3333, 0.1243], ["N", 0.6667, 0.6667, 0.1243], ["N", 0.8333, 1.0, 0.1243], ["N", 0.6667, 0.1667, 0.1243], ["N", 0.8333, 0.5, 0.1243], ["N", 0.0, 0.8333, 0.1243], ["N", 1.0, 0.3333, 0.1243], ["Ga", 0.1667, 0.6667, 0.1661], ["Ga", 0.3333, 1.0, 0.1661], ["Ga", 0.1667, 0.1667, 0.1661], ["Ga", 0.3333, 0.5, 0.1661], ["Ga", 0.5, 0.8333, 0.1661], ["Ga", 0.5, 0.3333, 0.1661], ["Ga", 0.6667, 0.6667, 0.1661], ["Ga", 0.8333, 1.0, 0.1661], ["Ga", 0.6667, 0.1667, 0.1661], ["Ga", 0.8333, 0.5, 0.1661], ["Ga", 0.0, 0.8333, 0.1661], ["Ga", 1.0, 0.3333, 0.1661], ["N", 0.0, 0.5, 0.1797], ["N", 0.1667, 0.8333, 0.1797], ["N", 0.0, 0.0, 0.1797], ["N", 0.1667, 0.3333, 0.1797], ["N", 0.3333, 0.6667, 0.1797], ["N", 0.3333, 0.1667, 0.1797], ["N", 0.5, 0.5, 0.1797], ["N", 0.6667, 0.8333, 0.1797], ["N", 0.5, 0.0, 0.1797], ["N", 0.6667, 0.3333, 0.1797], ["N", 0.8333, 0.6667, 0.1797], ["N", 0.8333, 0.1667, 0.1797], ["Ga", 0.0, 0.5, 0.2214], ["Ga", 0.1667, 0.8333, 0.2214], ["Ga", 0.0, 0.0, 0.2214], ["Ga", 0.1667, 0.3333, 0.2214], ["Ga", 0.3333, 0.6667, 0.2214], ["Ga", 0.3333, 0.1667, 0.2214], ["Ga", 0.5, 0.5, 0.2214], ["Ga", 0.6667, 0.8333, 0.2214], ["Ga", 0.5, 0.0, 0.2214], ["Ga", 0.6667, 0.3333, 0.2214], ["Ga", 0.8333, 0.6667, 0.2214], ["Ga", 0.8333, 0.1667, 0.2214], ["N", 0.1667, 0.6667, 0.235], ["N", 0.3333, 1.0, 0.235], ["N", 0.1667, 0.1667, 0.235], ["N", 0.3333, 0.5, 0.235], ["N", 0.5, 0.8333, 0.235], ["N", 0.5, 0.3333, 0.235], ["N", 0.6667, 0.6667, 0.235], ["N", 0.8333, 1.0, 0.235], ["N", 0.6667, 0.1667, 0.235], ["N", 0.8333, 0.5, 0.235], ["N", 0.0, 0.8333, 0.235], ["N", 1.0, 0.3333, 0.235], ["H", 0.3333, 1.0, 0.2568], ["H", 0.1667, 0.1667, 0.2568], ["H", 0.3333, 0.5, 0.2568], ["H", 0.5, 0.8333, 0.2568], ["H", 0.6667, 0.6667, 0.2568], ["H", 0.6667, 0.1667, 0.2568], ["H", 0.8333, 0.5, 0.2568], ["H", 0.0, 0.8333, 0.2568], ["H", 1.0, 0.3333, 0.2568], ["O", 0.8486, 0.6725, 0.9619], ["Y", 0.7782, 0.9413, 0.9222], ["Y", 0.1304, 0.2041, 0.938], ["O", 0.8305, 0.1422, 0.6922], ["Y", 0.5073, 0.2419, 0.9413], ["O", 0.3375, 0.8584, 0.8763], ["O", 0.6328, 0.8592, 0.9602], ["Y", 0.3849, 0.1933, 0.8012], ["O", 0.3705, 0.1697, 0.6355], ["O", 0.9889, 0.9922, 0.6355], ["O", 0.7713, 0.8519, 0.8713], ["O", 0.3375, 0.115, 0.696], ["Ge", 0.9103, 0.9188, 0.8477], ["O", 0.9929, 0.8051, 0.9086], ["Y", 0.4549, 0.3351, 0.8686], ["O", 0.9194, 0.4315, 0.8077], ["O", 0.5365, 0.9004, 0.8122], ["Y", 0.5663, 0.0798, 0.8755], ["O", 0.0905, 0.5993, 0.8637], ["O", 0.0612, 0.4809, 0.6344], ["O", 0.7875, 0.1252, 0.7825], ["O", 0.9891, 0.9681, 0.9577], ["Y", 0.2527, 0.4524, 0.8193], ["Y", 0.9564, 0.0715, 0.7838], ["O", 0.5994, 0.3923, 0.6881], ["O", 0.2841, 0.6473, 0.9126], ["Y", 0.2626, 0.4905, 0.6593], ["Ge", 0.5677, 0.5584, 0.7773], ["O", 0.5043, 0.0004, 0.6357], ["O", 0.8294, 0.9168, 0.816], ["O", 0.603, 0.9491, 0.9052], ["Ge", 0.0087, 0.8227, 0.9448], ["O", 0.1804, 0.5692, 0.7835], ["O", 0.4256, 0.5383, 0.6919], ["O", 0.9378, 0.3846, 0.7471], ["O", 0.5807, 0.1565, 0.7165], ["Y", 0.3696, 0.7821, 0.779], ["O", 0.7093, 0.1615, 0.8381], ["O", 0.5802, 0.5639, 0.8634], ["O", 0.8799, 0.9919, 0.7425], ["O", 0.9809, 0.6679, 0.6936], ["Ge", 0.0995, 0.206, 0.8751], ["O", 0.3025, 0.1817, 0.9601], ["O", 0.1569, 0.0497, 0.7871], ["O", 0.0916, 0.4421, 0.6896], ["O", 0.7019, 0.7168, 0.9207], ["O", 0.9989, 0.9131, 0.6858], ["Y", 0.4895, 0.2889, 0.7239], ["Ge", 0.6432, 0.0838, 0.8048], ["O", 0.7128, 0.3297, 0.6382], ["Y", 0.534, 0.1916, 0.6634], ["O", 0.7744, 0.2547, 0.8929], ["Ge", 0.0155, 0.4109, 0.7806], ["Y", 0.8645, 0.321, 0.934], ["O", 0.4812, 0.0359, 0.9606], ["O", 0.4785, 0.1884, 0.898], ["O", 0.9565, 0.7866, 0.8464], ["Y", 0.0809, 0.5692, 0.72], ["Y", 0.4486, 0.8505, 0.9379], ["O", 0.2981, 0.7076, 0.7294], ["Y", 0.8652, 0.8058, 0.7269], ["Ge", 0.9921, 0.773, 0.6637], ["O", 0.1738, 0.2859, 0.6398], ["Y", 0.7473, 0.1157, 0.735], ["O", 0.537, 0.478, 0.9621], ["Ge", 0.14, 0.8858, 0.7792], ["Ge", 0.495, 0.8475, 0.6485], ["O", 0.9771, 0.7619, 0.7654], ["Y", 0.5119, 0.7201, 0.7183], ["Y", 0.8301, 0.981, 0.6654], ["O", 0.32, 0.6596, 0.9638], ["O", 0.7985, 0.4964, 0.8518], ["Y", 0.1998, 0.9122, 0.8538], ["O", 0.6425, 0.8352, 0.6373], ["O", 0.1743, 0.8171, 0.8102], ["O", 0.3864, 0.1112, 0.8436], ["O", 0.4786, 0.379, 0.7674], ["O", 0.207, 0.388, 0.964], ["O", 0.6909, 0.6057, 0.8043], ["Y", 0.5889, 0.7245, 0.836], ["O", 0.8802, 0.1584, 0.9582], ["O", 0.0816, 0.299, 0.7895], ["Y", 0.3931, 0.943, 0.7177], ["O", 0.7097, 0.3281, 0.9632], ["O", 0.5447, 0.9112, 0.7449], ["O", 0.9765, 0.1083, 0.9013], ["O", 0.4907, 0.865, 0.685], ["O", 0.1517, 0.828, 0.9609], ["Y", 0.8961, 0.3677, 0.856], ["Y", 0.7884, 0.6423, 0.8824], ["O", 0.6424, 0.6534, 0.7459], ["O", 0.4563, 0.6166, 0.7929], ["O", 0.7102, 0.7782, 0.6934], ["O", 0.5451, 0.1467, 0.7878], ["O", 0.8401, 0.1458, 0.6355], ["O", 0.1451, 0.8531, 0.642], ["O", 0.3609, 0.3425, 0.8272], ["O", 0.3471, 0.6982, 0.636], ["O", 0.0302, 0.5104, 0.9596], ["O", 0.2845, 0.9214, 0.7582], ["Ge", 0.1841, 0.5187, 0.9428], ["O", 0.2572, 0.2689, 0.8937], ["Y", 0.8996, 0.3259, 0.6615], ["Y", 0.1846, 0.1016, 0.6595], ["Y", 0.6192, 0.576, 0.6677], ["O", 0.3595, 0.6339, 0.8506], ["O", 0.0793, 0.3172, 0.8522], ["O", 0.6834, 0.4659, 0.9161], ["Y", 0.8906, 0.6141, 0.814], ["Ge", 0.6833, 0.5814, 0.9415], ["O", 0.0824, 0.38, 0.9184], ["Ge", 0.2611, 0.6714, 0.8756], ["O", 0.8395, 0.6783, 0.6416], ["O", 0.469, 0.5067, 0.6357], ["O", 0.0826, 0.0613, 0.8529]]}, "structure_after_r2scan": {"lattice_angstrom": [[9.567, 5.524, 0.0], [-9.567, 5.524, 0.0], [0.0, 0.0, 46.922]], "sites_fractional": [["Ga", 0.0098, 0.4978, 0.5986], ["Ga", 0.1637, 0.8352, 0.601], ["Ga", 0.9985, 0.9997, 0.597], ["Ga", 0.1623, 0.323, 0.6006], ["Ga", 0.3317, 0.6683, 0.596], ["Ga", 0.3411, 0.17, 0.5969], ["Ga", 0.4949, 0.4985, 0.5981], ["Ga", 0.6663, 0.8327, 0.5964], ["Ga", 0.5013, 0.0043, 0.595], ["Ga", 0.6774, 0.3363, 0.5995], ["Ga", 0.8372, 0.6687, 0.6002], ["Ga", 0.8336, 0.1628, 0.5974], ["N", 0.1675, 0.673, 0.5848], ["N", 0.33, 0.9968, 0.5844], ["N", 0.1705, 0.1647, 0.5843], ["N", 0.326, 0.4969, 0.5847], ["N", 0.5007, 0.8344, 0.5834], ["N", 0.5088, 0.3376, 0.5848], ["N", 0.6688, 0.6655, 0.5855], ["N", 0.8315, 0.9962, 0.5831], ["N", 0.6693, 0.1687, 0.5836], ["N", 0.8418, 0.5045, 0.586], ["N", 0.9997, 0.8321, 0.585], ["N", 0.0015, 0.3276, 0.5838], ["Ga", 0.1661, 0.668, 0.543], ["Ga", 0.3314, 0.9987, 0.5427], ["Ga", 0.1672, 0.1673, 0.5429], ["Ga", 0.3312, 0.4985, 0.543], ["Ga", 0.5002, 0.8334, 0.542], ["Ga", 0.5019, 0.3341, 0.5431], ["Ga", 0.6676, 0.6663, 0.5432], ["Ga", 0.8333, 0.0, 0.5422], ["Ga", 0.6679, 0.1679, 0.5424], ["Ga", 0.8346, 0.5009, 0.5437], ["Ga", 0.0, 0.8327, 0.5432], ["Ga", 0.0009, 0.3326, 0.5429], ["N", 0.0, 0.5, 0.529], ["N", 0.1667, 0.8333, 0.529], ["N", 0.0, 0.0, 0.529], ["N", 0.1667, 0.3333, 0.529], ["N", 0.3333, 0.6667, 0.529], ["N", 0.3333, 0.1667, 0.529], ["N", 0.5, 0.5, 0.529], ["N", 0.6667, 0.8333, 0.529], ["N", 0.5, 0.0, 0.529], ["N", 0.6667, 0.3333, 0.529], ["N", 0.8333, 0.6667, 0.529], ["N", 0.8333, 0.1667, 0.529], ["Ga", 0.0, 0.5, 0.4873], ["Ga", 0.1667, 0.8333, 0.4873], ["Ga", 0.0, 0.0, 0.4873], ["Ga", 0.1667, 0.3333, 0.4873], ["Ga", 0.3333, 0.6667, 0.4873], ["Ga", 0.3333, 0.1667, 0.4873], ["Ga", 0.5, 0.5, 0.4873], ["Ga", 0.6667, 0.8333, 0.4873], ["Ga", 0.5, 0.0, 0.4873], ["Ga", 0.6667, 0.3333, 0.4873], ["Ga", 0.8333, 0.6667, 0.4873], ["Ga", 0.8333, 0.1667, 0.4873], ["N", 0.1667, 0.6667, 0.4736], ["N", 0.3333, 1.0, 0.4736], ["N", 0.1667, 0.1667, 0.4736], ["N", 0.3333, 0.5, 0.4736], ["N", 0.5, 0.8333, 0.4736], ["N", 0.5, 0.3333, 0.4736], ["N", 0.6667, 0.6667, 0.4736], ["N", 0.8333, 1.0, 0.4736], ["N", 0.6667, 0.1667, 0.4736], ["N", 0.8333, 0.5, 0.4736], ["N", 0.0, 0.8333, 0.4736], ["N", 1.0, 0.3333, 0.4736], ["Ga", 0.1667, 0.6667, 0.4319], ["Ga", 0.3333, 1.0, 0.4319], ["Ga", 0.1667, 0.1667, 0.4319], ["Ga", 0.3333, 0.5, 0.4319], ["Ga", 0.5, 0.8333, 0.4319], ["Ga", 0.5, 0.3333, 0.4319], ["Ga", 0.6667, 0.6667, 0.4319], ["Ga", 0.8333, 1.0, 0.4319], ["Ga", 0.6667, 0.1667, 0.4319], ["Ga", 0.8333, 0.5, 0.4319], ["Ga", 0.0, 0.8333, 0.4319], ["Ga", 1.0, 0.3333, 0.4319], ["N", 0.0, 0.5, 0.4183], ["N", 0.1667, 0.8333, 0.4183], ["N", 0.0, 0.0, 0.4183], ["N", 0.1667, 0.3333, 0.4183], ["N", 0.3333, 0.6667, 0.4183], ["N", 0.3333, 0.1667, 0.4183], ["N", 0.5, 0.5, 0.4183], ["N", 0.6667, 0.8333, 0.4183], ["N", 0.5, 0.0, 0.4183], ["N", 0.6667, 0.3333, 0.4183], ["N", 0.8333, 0.6667, 0.4183], ["N", 0.8333, 0.1667, 0.4183], ["Ga", 0.0, 0.5, 0.3766], ["Ga", 0.1667, 0.8333, 0.3766], ["Ga", 0.0, 0.0, 0.3766], ["Ga", 0.1667, 0.3333, 0.3766], ["Ga", 0.3333, 0.6667, 0.3766], ["Ga", 0.3333, 0.1667, 0.3766], ["Ga", 0.5, 0.5, 0.3766], ["Ga", 0.6667, 0.8333, 0.3766], ["Ga", 0.5, 0.0, 0.3766], ["Ga", 0.6667, 0.3333, 0.3766], ["Ga", 0.8333, 0.6667, 0.3766], ["Ga", 0.8333, 0.1667, 0.3766], ["N", 0.1667, 0.6667, 0.3629], ["N", 0.3333, 1.0, 0.3629], ["N", 0.1667, 0.1667, 0.3629], ["N", 0.3333, 0.5, 0.3629], ["N", 0.5, 0.8333, 0.3629], ["N", 0.5, 0.3333, 0.3629], ["N", 0.6667, 0.6667, 0.3629], ["N", 0.8333, 1.0, 0.3629], ["N", 0.6667, 0.1667, 0.3629], ["N", 0.8333, 0.5, 0.3629], ["N", 0.0, 0.8333, 0.3629], ["N", 1.0, 0.3333, 0.3629], ["H", 0.3333, 1.0, 0.3412], ["H", 0.1667, 0.1667, 0.3412], ["H", 0.3333, 0.5, 0.3412], ["H", 0.5, 0.8333, 0.3412], ["H", 0.6667, 0.6667, 0.3412], ["H", 0.6667, 0.1667, 0.3412], ["H", 0.8333, 0.5, 0.3412], ["H", 0.0, 0.8333, 0.3412], ["H", 1.0, 0.3333, 0.3412], ["Ga", 0.0028, 0.5037, 0.9992], ["Ga", 0.1674, 0.8339, 0.0001], ["Ga", 0.9942, 0.9948, 0.9993], ["Ga", 0.1703, 0.3427, 0.002], ["Ga", 0.3323, 0.6656, 0.0024], ["Ga", 0.3235, 0.1656, 0.9986], ["Ga", 0.503, 0.497, 0.0004], ["Ga", 0.6578, 0.8375, 0.9978], ["Ga", 0.4984, 0.009, 0.999], ["Ga", 0.6745, 0.3318, 0.001], ["Ga", 0.8338, 0.6677, 0.0029], ["Ga", 0.8375, 0.1636, 0.9968], ["N", 0.1654, 0.6678, 0.0144], ["N", 0.3289, 0.003, 0.0135], ["N", 0.1583, 0.1665, 0.0129], ["N", 0.3411, 0.503, 0.015], ["N", 0.4948, 0.8382, 0.0136], ["N", 0.5002, 0.3278, 0.0131], ["N", 0.6658, 0.6711, 0.0126], ["N", 0.8305, 0.9963, 0.0126], ["N", 0.6722, 0.1636, 0.0135], ["N", 0.8368, 0.5027, 0.0141], ["N", 0.0008, 0.8347, 0.014], ["N", 0.9984, 0.3348, 0.0132], ["Ga", 0.1659, 0.6667, 0.0556], ["Ga", 0.3332, 0.0006, 0.055], ["Ga", 0.1655, 0.1662, 0.055], ["Ga", 0.3348, 0.5005, 0.0561], ["Ga", 0.4998, 0.8349, 0.055], ["Ga", 0.4997, 0.3318, 0.0549], ["Ga", 0.6659, 0.668, 0.0549], ["Ga", 0.8328, 0.9999, 0.0545], ["Ga", 0.6677, 0.1653, 0.0549], ["Ga", 0.8342, 0.4999, 0.0556], ["Ga", 0.0009, 0.8343, 0.0556], ["Ga", 0.9985, 0.3329, 0.0548], ["N", 0.0, 0.5, 0.069], ["N", 0.1667, 0.8333, 0.069], ["N", 0.0, 0.0, 0.069], ["N", 0.1667, 0.3333, 0.069], ["N", 0.3333, 0.6667, 0.069], ["N", 0.3333, 0.1667, 0.069], ["N", 0.5, 0.5, 0.069], ["N", 0.6667, 0.8333, 0.069], ["N", 0.5, 0.0, 0.069], ["N", 0.6667, 0.3333, 0.069], ["N", 0.8333, 0.6667, 0.069], ["N", 0.8333, 0.1667, 0.069], ["Ga", 0.0, 0.5, 0.1107], ["Ga", 0.1667, 0.8333, 0.1107], ["Ga", 0.0, 0.0, 0.1107], ["Ga", 0.1667, 0.3333, 0.1107], ["Ga", 0.3333, 0.6667, 0.1107], ["Ga", 0.3333, 0.1667, 0.1107], ["Ga", 0.5, 0.5, 0.1107], ["Ga", 0.6667, 0.8333, 0.1107], ["Ga", 0.5, 0.0, 0.1107], ["Ga", 0.6667, 0.3333, 0.1107], ["Ga", 0.8333, 0.6667, 0.1107], ["Ga", 0.8333, 0.1667, 0.1107], ["N", 0.1667, 0.6667, 0.1243], ["N", 0.3333, 1.0, 0.1243], ["N", 0.1667, 0.1667, 0.1243], ["N", 0.3333, 0.5, 0.1243], ["N", 0.5, 0.8333, 0.1243], ["N", 0.5, 0.3333, 0.1243], ["N", 0.6667, 0.6667, 0.1243], ["N", 0.8333, 1.0, 0.1243], ["N", 0.6667, 0.1667, 0.1243], ["N", 0.8333, 0.5, 0.1243], ["N", 0.0, 0.8333, 0.1243], ["N", 1.0, 0.3333, 0.1243], ["Ga", 0.1667, 0.6667, 0.1661], ["Ga", 0.3333, 1.0, 0.1661], ["Ga", 0.1667, 0.1667, 0.1661], ["Ga", 0.3333, 0.5, 0.1661], ["Ga", 0.5, 0.8333, 0.1661], ["Ga", 0.5, 0.3333, 0.1661], ["Ga", 0.6667, 0.6667, 0.1661], ["Ga", 0.8333, 1.0, 0.1661], ["Ga", 0.6667, 0.1667, 0.1661], ["Ga", 0.8333, 0.5, 0.1661], ["Ga", 0.0, 0.8333, 0.1661], ["Ga", 1.0, 0.3333, 0.1661], ["N", 0.0, 0.5, 0.1797], ["N", 0.1667, 0.8333, 0.1797], ["N", 0.0, 0.0, 0.1797], ["N", 0.1667, 0.3333, 0.1797], ["N", 0.3333, 0.6667, 0.1797], ["N", 0.3333, 0.1667, 0.1797], ["N", 0.5, 0.5, 0.1797], ["N", 0.6667, 0.8333, 0.1797], ["N", 0.5, 0.0, 0.1797], ["N", 0.6667, 0.3333, 0.1797], ["N", 0.8333, 0.6667, 0.1797], ["N", 0.8333, 0.1667, 0.1797], ["Ga", 0.0, 0.5, 0.2214], ["Ga", 0.1667, 0.8333, 0.2214], ["Ga", 0.0, 0.0, 0.2214], ["Ga", 0.1667, 0.3333, 0.2214], ["Ga", 0.3333, 0.6667, 0.2214], ["Ga", 0.3333, 0.1667, 0.2214], ["Ga", 0.5, 0.5, 0.2214], ["Ga", 0.6667, 0.8333, 0.2214], ["Ga", 0.5, 0.0, 0.2214], ["Ga", 0.6667, 0.3333, 0.2214], ["Ga", 0.8333, 0.6667, 0.2214], ["Ga", 0.8333, 0.1667, 0.2214], ["N", 0.1667, 0.6667, 0.235], ["N", 0.3333, 1.0, 0.235], ["N", 0.1667, 0.1667, 0.235], ["N", 0.3333, 0.5, 0.235], ["N", 0.5, 0.8333, 0.235], ["N", 0.5, 0.3333, 0.235], ["N", 0.6667, 0.6667, 0.235], ["N", 0.8333, 1.0, 0.235], ["N", 0.6667, 0.1667, 0.235], ["N", 0.8333, 0.5, 0.235], ["N", 0.0, 0.8333, 0.235], ["N", 1.0, 0.3333, 0.235], ["H", 0.3333, 1.0, 0.2568], ["H", 0.1667, 0.1667, 0.2568], ["H", 0.3333, 0.5, 0.2568], ["H", 0.5, 0.8333, 0.2568], ["H", 0.6667, 0.6667, 0.2568], ["H", 0.6667, 0.1667, 0.2568], ["H", 0.8333, 0.5, 0.2568], ["H", 0.0, 0.8333, 0.2568], ["H", 1.0, 0.3333, 0.2568], ["O", 0.8483, 0.6739, 0.962], ["Y", 0.7672, 0.9392, 0.9223], ["Y", 0.123, 0.2011, 0.9376], ["O", 0.8285, 0.1431, 0.6921], ["Y", 0.5034, 0.2409, 0.9414], ["O", 0.3226, 0.8529, 0.8752], ["O", 0.6258, 0.8584, 0.9602], ["Y", 0.3723, 0.1908, 0.8011], ["O", 0.3653, 0.1673, 0.6357], ["O", 0.9893, 0.9964, 0.6356], ["O", 0.7594, 0.8444, 0.87], ["O", 0.3326, 0.1172, 0.6961], ["Ge", 0.8972, 0.9131, 0.8461], ["O", 0.9892, 0.8027, 0.9081], ["Y", 0.4412, 0.3317, 0.8683], ["O", 0.9031, 0.4331, 0.806], ["O", 0.5225, 0.8908, 0.8107], ["Y", 0.5551, 0.0786, 0.8754], ["O", 0.0744, 0.5885, 0.8634], ["O", 0.0587, 0.4832, 0.6348], ["O", 0.7742, 0.1231, 0.7821], ["O", 0.9868, 0.9671, 0.9576], ["Y", 0.2333, 0.4438, 0.8197], ["Y", 0.9464, 0.0745, 0.7835], ["O", 0.5919, 0.3923, 0.6882], ["O", 0.273, 0.6457, 0.9123], ["Y", 0.2594, 0.4943, 0.66], ["Ge", 0.5445, 0.5553, 0.7765], ["O", 0.5038, 0.0032, 0.6351], ["O", 0.8181, 0.9168, 0.8148], ["O", 0.5917, 0.9458, 0.9048], ["Ge", 0.0066, 0.8224, 0.9443], ["O", 0.1418, 0.5756, 0.7726], ["O", 0.4258, 0.5466, 0.6915], ["O", 0.9073, 0.3662, 0.7446], ["O", 0.576, 0.1575, 0.7146], ["Y", 0.3526, 0.7795, 0.7767], ["O", 0.6895, 0.1561, 0.8369], ["O", 0.567, 0.5608, 0.8643], ["O", 0.8744, 0.9933, 0.7424], ["O", 0.9802, 0.6679, 0.694], ["Ge", 0.0829, 0.1994, 0.8747], ["O", 0.2997, 0.1824, 0.9599], ["O", 0.1474, 0.0493, 0.7863], ["O", 0.0895, 0.4417, 0.6904], ["O", 0.6993, 0.7164, 0.9208], ["O", 0.9974, 0.9132, 0.6859], ["Y", 0.4843, 0.2871, 0.7239], ["Ge", 0.6256, 0.074, 0.8037], ["O", 0.7098, 0.3306, 0.6383], ["Y", 0.5316, 0.1932, 0.6637], ["O", 0.7654, 0.2508, 0.8919], ["Ge", 0.9906, 0.4081, 0.7778], ["Y", 0.8583, 0.3191, 0.933], ["O", 0.4775, 0.0351, 0.9606], ["O", 0.471, 0.1906, 0.898], ["O", 0.9464, 0.7827, 0.8443], ["Y", 0.0805, 0.5691, 0.7215], ["Y", 0.4393, 0.848, 0.9377], ["O", 0.3008, 0.7114, 0.7259], ["Y", 0.8611, 0.808, 0.7273], ["Ge", 0.9915, 0.7729, 0.6643], ["O", 0.1735, 0.2907, 0.64], ["Y", 0.7409, 0.1204, 0.7341], ["O", 0.5374, 0.4785, 0.9619], ["Ge", 0.128, 0.8831, 0.7788], ["Ge", 0.4968, 0.8516, 0.6481], ["O", 0.9559, 0.7613, 0.769], ["Y", 0.5125, 0.7281, 0.7178], ["Y", 0.8284, 0.9829, 0.6655], ["O", 0.3156, 0.6567, 0.9634], ["O", 0.7775, 0.49, 0.8505], ["Y", 0.1897, 0.9113, 0.8527], ["O", 0.6438, 0.8384, 0.6369], ["O", 0.1862, 0.8307, 0.809], ["O", 0.3748, 0.1132, 0.8439], ["O", 0.4671, 0.3757, 0.7673], ["O", 0.2015, 0.3852, 0.9636], ["O", 0.6617, 0.6047, 0.8051], ["Y", 0.5717, 0.7184, 0.8361], ["O", 0.8748, 0.1572, 0.9578], ["O", 0.0687, 0.3079, 0.7881], ["Y", 0.3857, 0.9424, 0.7162], ["O", 0.7064, 0.3264, 0.963], ["O", 0.5338, 0.915, 0.7449], ["O", 0.9637, 0.1041, 0.9015], ["O", 0.5, 0.8758, 0.6844], ["O", 0.1504, 0.8284, 0.9605], ["Y", 0.8785, 0.3636, 0.8542], ["Y", 0.7783, 0.6398, 0.8818], ["O", 0.6323, 0.6521, 0.7461], ["O", 0.4234, 0.6047, 0.7904], ["O", 0.711, 0.7811, 0.6936], ["O", 0.5222, 0.1325, 0.7866], ["O", 0.8387, 0.1486, 0.6357], ["O", 0.1425, 0.8506, 0.6421], ["O", 0.3435, 0.3401, 0.8272], ["O", 0.3478, 0.7014, 0.6362], ["O", 0.0246, 0.5078, 0.9594], ["O", 0.2535, 0.9042, 0.7537], ["Ge", 0.1779, 0.5161, 0.9425], ["O", 0.2425, 0.2628, 0.8927], ["Y", 0.8983, 0.3279, 0.6621], ["Y", 0.1829, 0.1061, 0.6603], ["Y", 0.6172, 0.5782, 0.6681], ["O", 0.3421, 0.6271, 0.8501], ["O", 0.0592, 0.307, 0.8514], ["O", 0.6891, 0.4687, 0.9162], ["Y", 0.8602, 0.607, 0.8121], ["Ge", 0.6847, 0.5819, 0.9415], ["O", 0.0765, 0.3769, 0.9181], ["Ge", 0.2453, 0.6659, 0.8754], ["O", 0.8384, 0.6802, 0.642], ["O", 0.4697, 0.5083, 0.6357], ["O", 0.0677, 0.0562, 0.8524]]}, "definitions": "The barrier for holes is the channel's valence edge less the insulator's, and that for electrons is the insulator's conduction edge less the channel's. By our own rule, the glass's valence edge passes over one filled level for every 20 anions, which in oxides usually puts it 0.2 to 0.7 eV under the highest, and with nitrogen can put it further. Its conduction edge passes over up to as many empty levels that are spread over fewer than ten atoms.", "run_times": ["r²SCAN and HSE06 on the channel's crystal (4 atoms): 11 s on 16 vCPUs (Intel Xeon).", "melt, quench and vibrations of the glass with PET-MAD, 6 runs (106 atoms): 1,936 to 2,156 s each on 4 vCPUs (AMD EPYC).", "r²SCAN relaxation of the glass in the DFT code, 6 runs (106 atoms): 194 to 884 s each on 16 vCPUs (Intel Xeon).", "levels of the glass in the DFT code, once with HSE06 and twice with dielectric-dependent PBE0, 6 runs (106 atoms): 244 to 779 s each on 16 vCPUs (AMD EPYC, Intel Xeon).", "melt and quench of the insulator on the channel with PET-MAD, 10 runs (283 atoms): 677 to 1,886 s each on 16 vCPUs (AMD EPYC, Intel Xeon).", "r²SCAN relaxation of the stack in the DFT code, 10 runs (373 atoms): 319 to 857 s each on 16 vCPUs (AMD EPYC, Intel Xeon)."]}